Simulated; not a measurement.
{"formula": "Hg6Si2O7", "space_group": "C2/m", "property": "point defect", "of": {"defect": "F on O's site", "site": ["O", "8j", 0.1937, 0.1766, 0.262]}, "method": {"name": "HSE06 supercell at one k-point, with the atoms held where r²SCAN left them after a search in PBEsol, and corrected for its size", "program": "VASP 6.6.1, with our DFT code for the band gap and the permittivities, and pydefect 0.10.1 for the correction"}, "notes": ["Charges from +1 to −1 were calculated, in a supercell of 60 atoms whose images lie 9.8 Å apart. There, at one mean-value k-point, away from Γ, VASP relaxed twelve defect structures with PBEsol, and then, with r²SCAN, the best at each charge that the defect held. A relaxation stops, often at its first step in the second functional, once it is predicted to gain under 4 meV more in the first or 8 meV in the second, and that gain is counted. One that runs out of steps may have up to 50 meV left. The size correction (after Kumagai and Oba) uses a static permittivity of 10.2 to 12.5 by axis. Of three sites it is on the one that is lowest at a charge of +1, by 0.07 and 1.22 eV in PBEsol. Its other charges were started only there, and on another site its levels may differ.", "VASP then ran HSE06 on four of the defect's structures and on the perfect cell, with the atoms held. Those are the states that were stable in r²SCAN or might become so, and the hybrid hasn't tested any other charge. The valence-band top is the perfect cell's highest level, moved by r²SCAN's step from its k-point to the true top, and the gap of 2.4 eV is HSE06's by our DFT code. These values leave out spin–orbit coupling, which hardly changes the ground state's gap.", "Only the nearest neighbours are listed, so longer bonds may be left out.", "The remaining notes are on the crystal's structure and ground state.", "The gap in r²SCAN is typically 20 to 30% too narrow, by our tests."], "caution": "Some of these results are doubtful; see the notes after them.", "values": {"host_band_gap_eV": 2.36, "stable_charges": null, "transition_levels": [{"charges": "+1/-1", "above_valence_band_eV": null, "below_conduction_band_eV": null}]}, "structure": {"cell": {"a": 11.818, "b": 7.634, "c": 6.1, "beta": 111.57}, "sites": [["Hg", "4i", 0.3853, 0, 0.9528], ["Hg", "8j", 0.116, 0.26, 0.5831], ["Si", "4i", 0.1474, 0, 0.1031], ["O", "2a", 0, 0, 0], ["O", "4i", 0.1944, 0, 0.8805], ["O", "8j", 0.1937, 0.1766, 0.262]], "relaxed_in": "r²SCAN", "starting_structure": "a measured one from the Crystallography Open Database"}, "ground_state": {"method": "r²SCAN", "program": "our DFT code", "energy_above_hull_meV_per_atom": 0, "magnetic_order": "none"}, "notes_on_the_results": {"notes": ["As the Fermi level rises through the gap, the defect's charge seems to go from +1 to −1. (+1/−1) isn't settled: at a charge of 0, the study in r²SCAN, with self-interaction taken out, traps its electron, and the hybrid binds it less than that study does, and by under 0.6 eV if at all, on a structure from that study. Whatever that state's energy, the charges +1 and −1 cross 2.16 eV above the valence-band top and 0.20 eV below the conduction-band bottom, so the donor level is at least that deep. The charge of −1 may not be stable at all, since the state at a charge of 0 may lie lower.", "Counting from the valence-band top, the study from r²SCAN's energies, in the same gap, has (+1/0) at 1.98 eV; (0/−1) at 2.11 eV. That study's energy at a charge of 0 isn't plain r²SCAN's, whose self-interaction tends to spread a carrier. The trapped electron's energy is taken from its orbital, as calculated in the same structure without that carrier. Not all of that study's levels are settled.", "At a charge of +1, it has 1 Si at 1.64 Å, where O had 1 Si at 1.63 Å. At a charge of −1, it has 1 Si at 1.64 Å, where O had 1 Si at 1.63 Å, and lies 0.7 Å off the site.", "With self-interaction taken out, the study in r²SCAN traps an electron 0.38 eV from the conduction-band bottom, at a charge of 0. Methods can differ by half an eV or more on such a carrier, even on one structure.", "At a charge of −1 the extra electrons spread widely from each of the search's usual starting structures that settled in PBEsol, whose conduction band lies too low. So three distorted starting structures were relaxed again at a k-point where that band lies 0.34 eV higher. The lowest structure that kept those electrons localised was relaxed in r²SCAN at the usual k-point, and kept them there too.", "These further numbers aren't settled. A state at a charge of 0 isn't counted, since a carrier is bound less than in r²SCAN with its self-interaction taken out. If it is counted, then by HSE06's own states, at +1, 0 and −1, the metastable (+1/0) lies 0.11 eV below the conduction-band bottom."], "on_the_method": {"known_error": "Twenty donors' levels were 0.13 eV from measured ones on average, but the eight deeper than 0.1 eV were 0.3 off and the worst 1.2."}}, "run_times": {"this_property": ["Our DFT code, r²SCAN single point, 2 runs (15 atoms): 9 s (36 k-points) and 12 s (150 k-points) on 4 vCPUs.", "Our DFT code, HSE06 single point with band energies (15 atoms, 36 k-points, bands at 4 k-points): 2.0 min on 16 vCPUs (Intel Xeon).", "Our DFT code, r²SCAN single point with band energies (15 atoms, 75 k-points, bands at 4 k-points): 19 s on 4 vCPUs (Intel Xeon).", "Our DFT code, r²SCAN DFPT Γ-point phonons, permittivity and Born charges with their ground state (15 atoms, 60 k-points, further k-points of its own for the field's response): 45 s on 16 vCPUs (AMD EPYC).", "pydefect, finite-size charge corrections, 17 runs: 2 to 4 s each on 4 vCPUs, summing to 45 s.", "Its runs, timed or not, include those on the perfect crystal, and the semilocal search for the defect's structures."]}}